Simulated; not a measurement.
{"formula": "Ba3Pd2Bi4", "space_group": "C2/m", "property": "plasma frequency and Fermi velocity", "method": {"name": "r²SCAN+rVV10", "program": "The DFT code and BoltzTraP2 26.3.1", "known_error": "In our tests on 28 metals, its plasma frequencies missed the measured ones by 13% in the median and were mostly too high, most of all in the magnets Fe and FeSn, at 1.7 and 2.6 times the measured."}, "notes": ["BoltzTraP2 interpolated the bands from 4193 irreducible k-points. The sums over the Fermi surface are at 300 K, without spin–orbit coupling. The plasma frequency is Drude's, unscreened. All electrons are taken to have one mean free path λ, which isn't calculated. Correlations that make electrons heavier are left out."], "caution": "Some of these results are doubtful; see the notes after them.", "values": {"plasma_frequency_eV": 1.33, "rms_fermi_velocity_1e5_m_per_s": 3.5, "resistivity_times_mean_free_path_1e-16_ohm_m2": 107, "lowest_plasma_frequency_eV": 0.67, "highest_plasma_frequency_eV": 1.61, "resistivity_times_mean_free_path_along_best_axis_1e-16_ohm_m2": 80.6, "resistivity_times_mean_free_path_along_worst_axis_1e-16_ohm_m2": 317}, "structure": {"cell": {"a": 12.981, "b": 4.968, "c": 9.43, "beta": 98.44}, "sites": [["Ba", "2a", 0, 0, 0], ["Ba", "4i", 0.3479, 0, 0.3399], ["Pd", "4i", 0.4116, 0, 0.7221], ["Bi", "4i", 0.0792, 0, 0.388], ["Bi", "4i", 0.2775, 0, 0.9131]], "relaxed_in": "r²SCAN+rVV10", "starting_structure": "a calculated one from the Alexandria database"}, "ground_state": {"method": "r²SCAN+rVV10", "program": "dft", "energy_above_hull_meV_per_atom": 31, "magnetic_order": "none"}, "notes_on_the_results": {"notes": ["The plasma frequency is 1.61 eV along b, 1.50 at 18° from [10−1] and 0.67 along [101], with a root mean square of 1.33. On their own k-mesh, these sums have 0.18 states per eV and atom at the Fermi level.", "The resistivity times λ is 80.6 × 10⁻¹⁶ Ω m² at 15° from [10−1], 80.7 along b and 317 at 3° from [101], with a harmonic mean of 107.", "In this method it has few carriers, whose number rests on a slight overlap of the bands, so these figures are only rough."]}, "run_times": {"this_property": ["r²SCAN+rVV10 single point with band energies, 11 runs (9 atoms, 162 k-points): from 12 s (bands at 69 k-points) to 64 s (bands at 1,398 k-points) on 16 vCPUs (AMD EPYC), summing to 5.9 min.", "BoltzTraP2, band interpolation and Boltzmann transport, 4 runs (9 atoms, 3 bands): from 3 s (69 irreducible k-points) to 14 s (1,567 irreducible k-points) on 4 vCPUs (Intel Xeon), summing to 25 s.", "BoltzTraP2, band interpolation and Boltzmann transport (9 atoms, 3 bands, 4,193 irreducible k-points): 29 s on 32 vCPUs (AMD EPYC).", "Together these used 1.9 vCPU-hours."]}}